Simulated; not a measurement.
{"formula": "LiCl2F8", "space_group": "C2/c", "property": "magnetic ground state among collinear orders", "method": {"name": "r²SCAN+rVV10", "program": "dft", "known_error": "On oxides and halides that come out as metals without a U in our tests, it told rightly whether a magnet has a net moment or is an antiferromagnet in 25 of 44, and gave moments to 32 of 38 that have no magnetic order. Its competing phases and elements may have used any of our builds. Put on one zero, their energies agreed within 0.13 meV per atom in nine of ten, but about one magnetic run in fifty ended in another state."}, "notes": ["The moments are spins alone, and a site's is that within a sphere whose radius is about 0.4 of its atom's shortest bond.", "A label such as F1 counts that element's sites, in the structure's order.", "Without a U, r²SCAN+rVV10 can turn an insulating oxide or halide with moments into a metal.", "r²SCAN+rVV10 can give a metal moments that are too large, or that the real one lacks, and can choose the wrong order."], "caution": "Some of these results are doubtful; see the notes after them.", "values": {"magnetic_order": "ferromagnetic", "kind_of_order_is_decided_in_this_method": false, "net_moment_μB_per_formula_unit": 1.0, "magnetisation_T": 0.081, "site_moments_μB": {"Cl": 0.11, "F1": 0.05, "F2": 0.1, "F3": 0.07, "F4": 0.05}, "spin_polarisation_at_fermi_level_percent": -100, "whole_band_gap_of_the_insulating_spin_eV": 4.33, "list_of_orders": [{"order": "parallel spins", "energy_meV_per_magnetic_atom": 0}, {"order": "no moments", "energy_meV_per_magnetic_atom": 14.9}]}, "structure": {"cell": {"a": 12.478, "b": 5.284, "c": 10.463, "beta": 123.81}, "sites": [["Li", "4e", 0, 0.0309, 0.25], ["Cl", "8f", 0.1343, 0.1926, 0.105], ["F", "8f", 0.1051, 0.3472, 0.2314], ["F", "8f", 0.1101, 0.108, 0.6789], ["F", "8f", 0.1358, 0.4702, 0.0281], ["F", "8f", 0.1463, 0.0211, 0.9647]], "relaxed_in": "r²SCAN+rVV10", "starting_structure": "a calculated one from the Alexandria database"}, "ground_state": {"method": "r²SCAN+rVV10", "program": "dft", "energy_above_hull_meV_per_atom": 91}, "notes_on_the_results": {"notes": ["By their coarse meshes of k-points, the list's energies can be several meV off.", "The polarisation is averaged over about 0.1 eV, and is negative since it favours the minority spin.", "The crystal's relaxation moved far from the starting structure.", "Started from a learned potential's guess instead, DFT relaxes the crystal into another form, with space group C2/m and 12.70 Å³ per atom, which is 23 meV per atom lower, and which the energy above the hull doesn't count. That form is ferromagnetic, with moments of up to 0.12 μB within atomic spheres.", "The magnetic order is undecided, since a rougher run with opposed spins, which are slight within the atomic spheres, ended near or below parallel spins and wasn't followed up. The values are for the lowest of the other states.", "No state is clearly lower than this one, of those found from seven collinear starts. The list's distances and energies, per magnetic atom, are from rougher runs with fewer k-points, on the structure relaxed from parallel spins. With the two compared states relaxed and with the full k-points, the best other state lies 14.2 meV per magnetic atom higher. One rougher run, whose opposed spins are slight within the atomic spheres, ended 2.2 meV per magnetic atom above parallel spins, and isn't counted among the other states. So parallel spins may lead by less or not at all. The atoms that count as magnetic here are all of the Cl and half of the F.", "The ground state's Fermi level lies about 0.4 eV below a gap of about 3.7 eV, with 2 holes between them for every 22 atoms. It is a half-metal, with its gap in the majority spin."]}}